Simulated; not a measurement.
{"material": "TiGe₂ on CdZnTe₂(001)", "family": "semiconductors under one contact", "design": {"semiconductor": "CdZnTe2", "face": "(001)", "contact": "TiGe2"}, "name": "TiGe₂ on CdZnTe₂(001)", "semiconductor": "CdZnTe2", "semiconductor_face": "(001)", "contact": "TiGe2", "contact_structure": "C54", "contact_space_group": "Fddd", "spin": "none, so any magnetic order is left out", "terminating_element": null, "segregated_element": null, "method": "Periodic cells of alternating semiconductor and contact, each with two interfaces and its own orientation of the contact, which takes the strain. The learned potential PET-MAD chose each cell's endings and arrangement. Our DFT code then relaxed all but the semiconductor's middle in r²SCAN (PAW, 480 eV). A barrier joins r²SCAN's Fermi level to the bulk's HSE06 band edges through the electrostatic potential in that middle, with spin–orbit coupling in the valence edge. It and the interface energy are means of the cell's two interfaces. The interface energy is against the bulk semiconductor and the strained contact, whose strain energy is the learned potential's, at the chemical potentials given, which are in the middle of any range that is left free, and against the pure element for any added atoms. That with no reservoir has each cell at the potentials that favour it least, of those that the two crystals allow with the difference between the two mixed elements held as given. A relaxation has settled once its forces are under 0.12 eV/Å and the next step promises under 0.03 eV, or once they are under 0.35 eV/Å and two steps have gained under 0.03 eV.", "check_against_measurements": {"summary": "The calculated electron barriers were compared with 84 published values, for cleanly laid metals and a few silicides on 16 semiconductors, and their difference between two semiconductors under one contact was 0.42 eV off (root mean square), or 0.38 eV without two partly finished cases. Diamond, SiC, GaN and ZnO were then set aside, as their barriers had been 0.6 to 1.2 eV off in separate checks of changing the contact, and on the other eleven it was 0.30 eV off, against 0.58 eV for predicting none, with barriers that were 0.16 eV too low on average, and nearly 0.4 eV on ZnS, ZnTe and CdTe. The difference between two contacts on one III–V crystal was worse than predicting none, and so was that between two nitrides or other such compounds on Si or Ge. On Ge, counting a later comparison, six of the seven contacts that were calculated under 0.35 eV measure 0.49 to 0.60. The ordered alloys, InAs, GaSb, AlSb, AlP, BP, BAs, BeTe, CdSe, the polar faces of CdS, compound contacts on any of these but Si and Ge, hole barriers, interface energies and the effect of changing the face are unchecked.", "properties": {"electron barrier": {"bar": "missed, with an error in a change of 0.42 eV, against a bar of 0.40 and 1.50 for predicting no change, once two partly finished cases are counted", "least_change_taken_as_resolved": "0.45 eV"}}, "failed": {"a barrier's change between two contacts on one III–V crystal": "an error in a change of 0.22 eV, against a bar of 0.40 and 0.17 for predicting no change", "a barrier's change between two nitrides or other such compounds on Si or Ge": "an error in a change of 0.36 eV, against a bar of 0.40 and 0.26 for predicting no change"}}, "notes": ["every interface is clean and at 0 K; the search lets the outer 3 to 4 Å of each crystal mix, which for a reactive metal can take up most or all of the contact, as that may be only 11 Å thick", "the search is short and can miss the lowest arrangement, and the barriers have no image lowering or band bending", "the k-mesh is shifted to leave out the zone's centre, so states at a band's very edge aren't sampled; a negative barrier means that the Fermi level lies in the band, and its size is rough", "VASP supplied the band edges' small steps from the k-mesh to the true extrema, and the spin–orbit shift", "the two mixed elements' chemical potentials differ as the energies of formation of CdTe and ZnTe do, or as nearly as the contact allows", "CdZnTe₂ is an ordered crystal, which stands for the alloy with equal parts", "a parent compound's calculated gap is 0.2 to 0.4 eV too narrow, so this crystal's is probably narrower than the real alloy's"], "caution": "Some of these results are doubtful; see the notes after them.", "electron_barrier_eV": 0.52, "hole_barrier_eV": 0.95, "hse06_band_gap_eV": 1.48, "interface_energy_J_per_m2": 0.91, "interface_energy_with_no_reservoir_J_per_m2": 1.41, "values_are": "means over the cells", "cells_without_a_result": 0, "barrier_standard_error_eV": 0.12, "barrier_standard_error_is": "from the difference between a cell's two interfaces", "chemical_potentials_against_the_elements_eV": {"Cd": -0.56, "Zn": -0.56, "Te": -0.56, "Ti": -0.6, "Ge": -0.3}, "cells": [{"contact_face": "(131)", "contact_strains_percent": [2.7, -1.8], "area_angstrom2": 79.8, "formula": "Cd16Ge44Te37Ti27Zn16", "electron_barrier_eV": 0.61, "hole_barrier_eV": 0.87, "interface_energy_J_per_m2": 0.92, "rough_electron_barriers_at_the_semiconductors_upper_and_lower_faces_from_the_field_in_its_middle_eV": [0.97, 0.25], "k_mesh": [4, 4, 1], "largest_force_eV_per_angstrom": 0.096, "relaxation_settled": true, "thickest_mixed_layer_angstrom": 0.1, "contact_atoms": 71, "contact_atoms_over_3.6_angstrom_from_the_semiconductors": 49, "structure_from_the_learned_potential": {"lattice_angstrom": [[-8.936, 0.0, 0.0], [-4.468, -8.936, 0.0], [3.837, 0.644, 42.545]], "species": ["Ge", "Ge", "Ge", "Ti", "Ti", "Ge", "Ge", "Ge", "Ge", "Ti", "Ti", "Ge", "Ge", "Ge", "Ti", "Ti", "Ge", "Ge", "Ti", "Ge", "Ge", "Ti", "Ti", "Ti", "Te", "Te", "Te", "Te", "Cd", "Cd", "Cd", "Cd", "Te", "Te", "Te", "Te", "Zn", "Zn", "Zn", "Zn", "Te", "Te", "Te", "Te", "Cd", "Cd", "Cd", "Cd", "Te", "Te", "Te", "Te", "Zn", "Zn", "Zn", "Zn", "Te", "Te", "Te", "Te", "Cd", "Cd", "Cd", "Cd", "Te", "Te", "Te", "Te", "Zn", "Zn", "Zn", "Zn", "Te", "Te", "Te", "Te", "Cd", "Cd", "Cd", "Cd", "Te", "Te", "Te", "Te", "Zn", "Zn", "Zn", "Zn", "Te", "Te", "Te", "Te", "Te", "Ti", "Ge", "Ti", "Ti", "Ge", "Ge", "Ti", "Ge", "Ti", "Ge", "Ge", "Ti", "Ge", "Ge", "Ge", "Ge", "Ti", "Ti", "Ge", "Ti", "Ge", "Ge", "Ge", "Ge", "Ge", "Ti", "Ti", "Ge", "Ge", "Ge", "Ge", "Ti", "Ti", "Ge", "Ge", "Ge", "Ge", "Ti", "Ti", "Ge", "Ge", "Ge", "Ge", "Ti", "Ti", "Ge", "Ge"], "cartesian_positions_angstrom": [[-8.991, -5.367, -18.201], [-3.974, -0.836, -18.193], [-6.137, -5.35, -18.108], [-3.186, -5.388, -18.039], [-0.917, -0.911, -17.996], [-6.903, -0.828, -17.904], [-4.662, -3.258, -17.567], [-6.876, -7.745, -17.466], [-10.542, -3.372, -17.473], [-9.8, -7.693, -17.493], [-7.641, -3.276, -17.439], [-3.956, -7.741, -17.341], [-2.556, -1.579, -15.908], [-10.332, -5.59, -15.879], [-7.684, -5.881, -15.824], [-5.358, -1.438, -15.753], [-8.093, -1.312, -15.545], [-4.727, -6.132, -15.364], [-3.374, -3.966, -15.324], [-6.143, -3.868, -15.23], [-8.441, -8.208, -15.197], [-5.6, -8.538, -15.164], [-9.659, -3.275, -14.765], [-3.404, -1.289, -13.587], [-7.683, -4.601, -13.053], [-5.908, -0.414, -12.861], [-2.596, -4.047, -12.712], [-5.761, -8.864, -12.423], [-6.829, -2.429, -11.182], [-11.162, -6.838, -11.224], [-6.78, -6.618, -11.067], [-2.264, -2.074, -10.685], [-4.437, -6.63, -9.389], [-8.99, -6.708, -9.355], [-8.866, -2.26, -9.236], [-4.619, -2.25, -9.26], [-8.939, -4.511, -7.801], [-4.448, -4.466, -7.81], [-4.482, 0.006, -7.822], [0.014, 0.069, -7.845], [-2.234, -4.468, -6.376], [-6.702, -4.468, -6.376], [-6.702, 0.0, -6.376], [-2.234, 0.0, -6.376], [-11.169, -6.702, -4.653], [-6.702, -6.702, -4.653], [-6.702, -2.234, -4.653], [-2.234, -2.234, -4.653], [-8.936, -6.702, -2.929], [-4.468, -6.702, -2.929], [-4.468, -2.234, -2.929], [-8.936, -2.234, -2.929], [-8.936, -4.468, -1.464], [-4.468, -4.468, -1.464], [-4.468, 0.0, -1.464], [0.0, 0.0, -1.464], [-2.234, -4.468, 0.0], [-6.702, -4.468, 0.0], [-6.702, 0.0, 0.0], [-2.234, 0.0, 0.0], [-11.169, -6.702, 1.724], [-6.702, -6.702, 1.724], [-6.702, -2.234, 1.724], [-2.234, -2.234, 1.724], [-8.936, -6.702, 3.447], [-4.468, -6.702, 3.447], [-4.468, -2.234, 3.447], [-8.936, -2.234, 3.447], [-8.936, -4.468, 4.912], [-4.468, -4.468, 4.912], [-4.468, 0.0, 4.912], [0.0, 0.0, 4.912], [-2.234, -4.468, 6.376], [-6.702, -4.468, 6.376], [-6.702, 0.0, 6.376], [-2.234, 0.0, 6.376], [-11.193, -6.711, 8.136], [-6.674, -6.713, 8.076], [-6.805, -2.242, 8.103], [-2.065, -2.239, 8.104], [-4.439, -2.129, 9.674], [-8.902, -2.053, 9.896], [-8.896, -6.731, 9.799], [-4.526, -6.533, 9.931], [-8.854, -4.387, 11.015], [-4.468, -4.223, 11.225], [-8.911, -8.962, 11.236], [-4.665, -7.702, 12.296], [-11.012, -4.567, 12.521], [-6.759, -3.956, 12.653], [-11.181, -8.695, 12.785], [-2.282, -0.34, 12.799], [-4.486, -2.278, 14.61], [-1.69, -2.708, 14.572], [-4.694, -6.619, 14.63], [-7.674, -1.986, 14.69], [-10.374, -6.372, 14.717], [-7.59, -6.494, 14.74], [-8.732, -4.334, 15.334], [-6.018, -4.446, 15.48], [-10.734, -8.868, 15.512], [-7.93, -8.888, 15.54], [-0.668, -0.331, 15.562], [-3.238, -4.718, 15.58], [-5.928, -7.153, 17.054], [-11.908, -7.115, 17.03], [-9.639, -2.576, 17.197], [-8.889, -7.032, 17.151], [-6.644, -2.623, 17.193], [-3.658, -2.683, 17.302], [-10.416, -5.009, 17.759], [-7.362, -5.055, 17.846], [-8.073, -0.569, 17.871], [-5.09, -0.59, 17.881], [-2.215, -0.558, 17.851], [-4.508, -5.086, 17.866], [-4.482, -7.77, 19.554], [-2.216, -3.288, 19.588], [-8.19, -3.289, 19.565], [-10.416, -7.769, 19.588], [-7.418, -7.786, 19.713], [-5.184, -3.329, 19.691], [-8.98, -5.685, 20.175], [-6.723, -1.239, 20.212], [-3.726, -1.26, 20.257], [-5.952, -5.742, 20.257], [-2.928, -5.728, 20.234], [-0.69, -1.264, 20.308], [-8.988, -8.445, 22.01], [-6.784, -4.011, 21.991], [-3.741, -3.996, 22.01], [-5.99, -8.46, 22.024], [-11.864, -8.517, 22.114], [-9.699, -4.016, 22.088], [-4.491, -6.426, 22.536], [-2.33, -1.911, 22.654], [-8.212, -1.975, 22.674], [-10.463, -6.42, 22.649], [-7.468, -6.447, 22.751], [-5.219, -1.952, 22.703]]}, "structure_relaxed_in_r2scan": {"lattice_angstrom": [[-8.936, 0.0, 0.0], [-4.468, -8.936, 0.0], [3.9, 0.709, 42.522]], "species": ["Ge", "Ge", "Ge", "Ti", "Ti", "Ge", "Ge", "Ge", "Ge", "Ti", "Ti", "Ge", "Ge", "Ge", "Ti", "Ti", "Ge", "Ge", "Ti", "Ge", "Ge", "Ti", "Ti", "Ti", "Te", "Te", "Te", "Te", "Cd", "Cd", "Cd", "Cd", "Te", "Te", "Te", "Te", "Zn", "Zn", "Zn", "Zn", "Te", "Te", "Te", "Te", "Cd", "Cd", "Cd", "Cd", "Te", "Te", "Te", "Te", "Zn", "Zn", "Zn", "Zn", "Te", "Te", "Te", "Te", "Cd", "Cd", "Cd", "Cd", "Te", "Te", "Te", "Te", "Zn", "Zn", "Zn", "Zn", "Te", "Te", "Te", "Te", "Cd", "Cd", "Cd", "Cd", "Te", "Te", "Te", "Te", "Zn", "Zn", "Zn", "Zn", "Te", "Te", "Te", "Te", "Te", "Ti", "Ge", "Ti", "Ti", "Ge", "Ge", "Ti", "Ge", "Ti", "Ge", "Ge", "Ti", "Ge", "Ge", "Ge", "Ge", "Ti", "Ti", "Ge", "Ti", "Ge", "Ge", "Ge", "Ge", "Ge", "Ti", "Ti", "Ge", "Ge", "Ge", "Ge", "Ti", "Ti", "Ge", "Ge", "Ge", "Ge", "Ti", "Ti", "Ge", "Ge", "Ge", "Ge", "Ti", "Ti", "Ge", "Ge"], "cartesian_positions_angstrom": [[-9.031, -5.375, -18.205], [-3.911, -0.856, -18.154], [-6.138, -5.372, -18.104], [-3.186, -5.411, -18.031], [-0.938, -0.924, -18.031], [-6.922, -0.854, -17.953], [-4.675, -3.298, -17.578], [-6.885, -7.761, -17.472], [-10.545, -3.384, -17.48], [-9.817, -7.737, -17.505], [-7.656, -3.312, -17.434], [-3.956, -7.776, -17.32], [-2.547, -1.564, -15.9], [-10.371, -5.622, -15.866], [-7.696, -5.876, -15.826], [-5.331, -1.461, -15.781], [-8.076, -1.32, -15.58], [-4.775, -6.11, -15.377], [-3.39, -3.937, -15.31], [-6.171, -3.861, -15.194], [-8.482, -8.195, -15.162], [-5.586, -8.542, -15.159], [-9.606, -3.289, -14.818], [-3.41, -1.206, -13.577], [-7.647, -4.547, -12.974], [-5.936, -0.352, -12.879], [-2.607, -4.042, -12.711], [-5.698, -8.874, -12.412], [-6.816, -2.378, -11.171], [-11.136, -6.732, -11.32], [-6.784, -6.63, -11.078], [-2.23, -2.076, -10.684], [-4.425, -6.639, -9.414], [-9.006, -6.711, -9.363], [-8.849, -2.256, -9.203], [-4.605, -2.246, -9.259], [-8.938, -4.522, -7.81], [-4.449, -4.483, -7.833], [-4.484, 0.007, -7.833], [0.011, 0.085, -7.856], [-2.234, -4.468, -6.376], [-6.702, -4.468, -6.376], [-6.702, 0.0, -6.376], [-2.234, 0.0, -6.376], [-11.169, -6.702, -4.653], [-6.702, -6.702, -4.653], [-6.702, -2.234, -4.653], [-2.234, -2.234, -4.653], [-8.936, -6.702, -2.929], [-4.468, -6.702, -2.929], [-4.468, -2.234, -2.929], [-8.936, -2.234, -2.929], [-8.936, -4.468, -1.464], [-4.468, -4.468, -1.464], [-4.468, 0.0, -1.464], [0.0, 0.0, -1.464], [-2.234, -4.468, 0.0], [-6.702, -4.468, 0.0], [-6.702, 0.0, 0.0], [-2.234, 0.0, 0.0], [-11.169, -6.702, 1.724], [-6.702, -6.702, 1.724], [-6.702, -2.234, 1.724], [-2.234, -2.234, 1.724], [-8.936, -6.702, 3.447], [-4.468, -6.702, 3.447], [-4.468, -2.234, 3.447], [-8.936, -2.234, 3.447], [-8.936, -4.468, 4.912], [-4.468, -4.468, 4.912], [-4.468, 0.0, 4.912], [0.0, 0.0, 4.912], [-2.234, -4.468, 6.376], [-6.702, -4.468, 6.376], [-6.702, 0.0, 6.376], [-2.234, 0.0, 6.376], [-11.211, -6.71, 8.152], [-6.686, -6.712, 8.093], [-6.802, -2.245, 8.106], [-2.083, -2.24, 8.108], [-4.446, -2.127, 9.688], [-8.908, -2.046, 9.873], [-8.913, -6.732, 9.801], [-4.54, -6.545, 9.937], [-8.873, -4.381, 11.007], [-4.493, -4.231, 11.242], [-8.938, -8.958, 11.257], [-4.68, -7.638, 12.37], [-11.032, -4.566, 12.532], [-6.803, -3.981, 12.662], [-11.197, -8.706, 12.78], [-2.3, -0.334, 12.809], [-4.542, -2.29, 14.615], [-1.712, -2.654, 14.523], [-4.608, -6.584, 14.693], [-7.718, -1.996, 14.68], [-10.396, -6.38, 14.754], [-7.55, -6.52, 14.822], [-8.776, -4.342, 15.328], [-6.021, -4.46, 15.509], [-10.822, -8.862, 15.528], [-7.964, -8.9, 15.547], [-0.688, -0.269, 15.5], [-3.199, -4.652, 15.572], [-5.936, -7.159, 17.066], [-11.954, -7.144, 17.087], [-9.636, -2.618, 17.192], [-8.911, -7.088, 17.198], [-6.657, -2.661, 17.206], [-3.667, -2.683, 17.307], [-10.425, -5.045, 17.77], [-7.431, -5.073, 17.812], [-8.094, -0.616, 17.895], [-5.121, -0.635, 17.883], [-2.179, -0.588, 17.848], [-4.514, -5.099, 17.871], [-4.458, -7.796, 19.609], [-2.2, -3.313, 19.613], [-8.186, -3.296, 19.578], [-10.41, -7.782, 19.577], [-7.419, -7.787, 19.655], [-5.171, -3.343, 19.682], [-8.933, -5.706, 20.219], [-6.678, -1.265, 20.248], [-3.712, -1.263, 20.236], [-5.942, -5.754, 20.28], [-2.937, -5.725, 20.192], [-0.707, -1.262, 20.272], [-8.935, -8.44, 21.996], [-6.726, -3.984, 22.003], [-3.697, -3.975, 21.986], [-5.947, -8.428, 21.996], [-11.866, -8.477, 22.026], [-9.685, -3.983, 22.022], [-4.438, -6.394, 22.541], [-2.266, -1.883, 22.645], [-8.192, -1.948, 22.644], [-10.407, -6.398, 22.638], [-7.442, -6.406, 22.686], [-5.175, -1.911, 22.641]]}}, {"contact_face": "(113)", "contact_strains_percent": [2.4, -0.5], "area_angstrom2": 79.8, "formula": "Cd16Ge42Te37Ti25Zn16", "electron_barrier_eV": 0.45, "hole_barrier_eV": 1.02, "interface_energy_J_per_m2": 0.92, "k_mesh": [4, 4, 1], "largest_force_eV_per_angstrom": 0.042, "relaxation_settled": true, "thickest_mixed_layer_angstrom": 0.5, "contact_atoms": 67, "contact_atoms_over_3.6_angstrom_from_the_semiconductors": 46, "structure_from_the_learned_potential": {"lattice_angstrom": [[-8.936, 0.0, 0.0], [-4.468, -8.936, 0.0], [-2.968, -3.755, 41.762]], "species": ["Ti", "Ti", "Ti", "Ti", "Ge", "Ge", "Ge", "Ge", "Ge", "Ge", "Ge", "Ge", "Ti", "Ti", "Ti", "Ti", "Te", "Te", "Te", "Te", "Te", "Cd", "Cd", "Cd", "Cd", "Te", "Te", "Te", "Te", "Zn", "Zn", "Zn", "Zn", "Te", "Te", "Te", "Te", "Cd", "Cd", "Cd", "Cd", "Te", "Te", "Te", "Te", "Zn", "Zn", "Zn", "Zn", "Te", "Te", "Te", "Te", "Cd", "Cd", "Cd", "Cd", "Te", "Te", "Te", "Te", "Zn", "Zn", "Zn", "Zn", "Te", "Te", "Te", "Te", "Cd", "Cd", "Cd", "Cd", "Te", "Te", "Te", "Te", "Zn", "Zn", "Zn", "Te", "Zn", "Ti", "Te", "Te", "Te", "Ge", "Ge", "Ti", "Ti", "Ge", "Ti", "Ti", "Ge", "Ge", "Ge", "Ge", "Ge", "Ge", "Ge", "Ti", "Ti", "Ti", "Ti", "Ge", "Ge", "Ge", "Ge", "Ge", "Ge", "Ge", "Ge", "Ti", "Ti", "Ti", "Ti", "Ge", "Ge", "Ge", "Ge", "Ge", "Ge", "Ge", "Ge", "Ti", "Ti", "Ti", "Ti", "Ge", "Ge", "Ge", "Ge", "Ge", "Ge", "Ge", "Ge"], "cartesian_positions_angstrom": [[-10.85, -4.68, -17.696], [-4.127, -0.206, -17.582], [-6.406, -2.629, -17.064], [-4.112, -7.096, -17.083], [-1.817, -1.957, -16.885], [-8.518, -6.437, -16.91], [-10.887, -8.674, -16.251], [-4.027, -4.532, -16.109], [-8.637, -3.718, -15.975], [-6.235, -8.052, -15.949], [-10.55, -6.031, -15.419], [-3.996, -1.676, -15.336], [-6.445, -5.359, -15.362], [-8.509, -0.996, -15.236], [-1.973, -3.329, -14.72], [-8.62, -7.924, -14.76], [-6.366, -2.767, -14.307], [-1.699, -0.726, -13.366], [-7.95, -5.816, -13.09], [-10.983, -8.598, -13.007], [-3.337, -4.417, -12.593], [-11.072, -6.49, -11.162], [-2.171, -2.386, -11.041], [-6.543, -1.579, -11.006], [-6.605, -6.691, -10.879], [-8.83, -2.26, -9.408], [-4.412, -2.187, -9.277], [-4.376, -6.754, -9.293], [-8.972, -6.715, -9.267], [-8.915, -4.475, -7.837], [-4.48, -4.485, -7.838], [-4.472, 0.008, -7.791], [-0.005, -0.06, -7.836], [-2.234, -4.468, -6.376], [-6.702, -4.468, -6.376], [-6.702, 0.0, -6.376], [-2.234, 0.0, -6.376], [-11.169, -6.702, -4.653], [-6.702, -6.702, -4.653], [-6.702, -2.234, -4.653], [-2.234, -2.234, -4.653], [-8.936, -6.702, -2.929], [-4.468, -6.702, -2.929], [-4.468, -2.234, -2.929], [-8.936, -2.234, -2.929], [-8.936, -4.468, -1.464], [-4.468, -4.468, -1.464], [-4.468, 0.0, -1.464], [0.0, 0.0, -1.464], [-2.234, -4.468, 0.0], [-6.702, -4.468, 0.0], [-6.702, 0.0, 0.0], [-2.234, 0.0, 0.0], [-11.169, -6.702, 1.724], [-6.702, -6.702, 1.724], [-6.702, -2.234, 1.724], [-2.234, -2.234, 1.724], [-8.936, -6.702, 3.447], [-4.468, -6.702, 3.447], [-4.468, -2.234, 3.447], [-8.936, -2.234, 3.447], [-8.936, -4.468, 4.912], [-4.468, -4.468, 4.912], [-4.468, 0.0, 4.912], [0.0, 0.0, 4.912], [-2.234, -4.468, 6.376], [-6.702, -4.468, 6.376], [-6.702, 0.0, 6.376], [-2.234, 0.0, 6.376], [-10.838, -6.694, 8.052], [-6.572, -6.685, 8.084], [-6.744, -2.245, 8.133], [-2.516, -2.24, 8.097], [-4.224, -6.796, 9.61], [-9.131, -2.09, 9.678], [-4.633, -2.809, 9.922], [-8.727, -6.448, 9.95], [-13.063, -8.928, 11.093], [-9.329, -4.198, 11.146], [-4.797, -5.218, 11.605], [-6.221, -0.272, 12.23], [-8.568, -7.5, 12.41], [-4.989, -2.738, 12.675], [-5.829, -7.72, 12.852], [-2.412, -4.008, 12.935], [-7.536, -3.704, 13.117], [-3.584, -1.28, 14.305], [-9.424, -6.318, 14.388], [-4.922, -5.523, 14.446], [-7.219, -1.218, 14.617], [-11.805, -7.372, 15.081], [-9.444, -3.675, 15.193], [-7.225, -7.986, 15.184], [-5.1, -2.98, 15.308], [-0.661, -0.951, 15.692], [-7.232, -5.352, 15.864], [-9.579, -8.925, 15.996], [-2.797, -4.595, 16.109], [-4.996, -7.06, 16.62], [-7.299, -2.592, 16.74], [-2.778, -1.896, 16.904], [-9.478, -6.355, 16.932], [-11.713, -8.792, 17.451], [-4.995, -4.338, 17.53], [-7.252, -8.137, 17.71], [-9.507, -3.691, 17.74], [-5.007, -1.587, 18.219], [-11.723, -6.1, 18.226], [-7.203, -5.32, 18.524], [-0.537, -0.823, 18.407], [-9.44, -7.703, 19.125], [-2.774, -3.232, 19.11], [-7.174, -2.596, 19.328], [-4.967, -7.045, 19.281], [-2.706, -0.556, 19.902], [-9.407, -5.026, 19.93], [-4.959, -4.358, 20.103], [-11.662, -8.831, 20.047], [-7.155, -6.777, 20.746], [-9.414, -2.307, 20.651], [-4.924, -1.521, 20.905], [-11.639, -5.975, 20.916], [-7.134, -3.941, 21.562], [-4.904, -8.397, 21.481], [-9.402, -7.73, 21.69], [-2.681, -3.271, 21.699], [-4.92, -5.717, 22.297], [-7.14, -1.242, 22.252], [-2.632, -0.589, 22.48], [-9.331, -5.06, 22.503], [-4.858, -3.007, 23.145], [-11.599, -7.479, 23.115], [-7.086, -6.689, 23.484], [-9.337, -2.176, 23.312], [-4.811, -0.11, 23.89], [-2.577, -4.634, 23.923]]}, "structure_relaxed_in_r2scan": {"lattice_angstrom": [[-8.936, 0.0, 0.0], [-4.468, -8.936, 0.0], [-3.028, -3.763, 41.79]], "species": ["Ti", "Ti", "Ti", "Ti", "Ge", "Ge", "Ge", "Ge", "Ge", "Ge", "Ge", "Ge", "Ti", "Ti", "Ti", "Ti", "Te", "Te", "Te", "Te", "Te", "Cd", "Cd", "Cd", "Cd", "Te", "Te", "Te", "Te", "Zn", "Zn", "Zn", "Zn", "Te", "Te", "Te", "Te", "Cd", "Cd", "Cd", "Cd", "Te", "Te", "Te", "Te", "Zn", "Zn", "Zn", "Zn", "Te", "Te", "Te", "Te", "Cd", "Cd", "Cd", "Cd", "Te", "Te", "Te", "Te", "Zn", "Zn", "Zn", "Zn", "Te", "Te", "Te", "Te", "Cd", "Cd", "Cd", "Cd", "Te", "Te", "Te", "Te", "Zn", "Zn", "Zn", "Te", "Zn", "Ti", "Te", "Te", "Te", "Ge", "Ge", "Ti", "Ti", "Ge", "Ti", "Ti", "Ge", "Ge", "Ge", "Ge", "Ge", "Ge", "Ge", "Ti", "Ti", "Ti", "Ti", "Ge", "Ge", "Ge", "Ge", "Ge", "Ge", "Ge", "Ge", "Ti", "Ti", "Ti", "Ti", "Ge", "Ge", "Ge", "Ge", "Ge", "Ge", "Ge", "Ge", "Ti", "Ti", "Ti", "Ti", "Ge", "Ge", "Ge", "Ge", "Ge", "Ge", "Ge", "Ge"], "cartesian_positions_angstrom": [[-10.875, -4.681, -17.7], [-4.15, -0.18, -17.548], [-6.442, -2.608, -17.046], [-4.162, -7.093, -17.108], [-1.866, -1.967, -16.904], [-8.568, -6.432, -16.923], [-10.957, -8.648, -16.238], [-4.104, -4.484, -16.144], [-8.682, -3.728, -15.957], [-6.299, -8.02, -15.945], [-10.511, -5.989, -15.395], [-4.078, -1.767, -15.377], [-6.515, -5.34, -15.382], [-8.531, -1.033, -15.253], [-2.018, -3.356, -14.756], [-8.657, -7.923, -14.794], [-6.423, -2.762, -14.252], [-1.699, -0.756, -13.402], [-7.945, -5.852, -13.074], [-10.996, -8.575, -13.032], [-3.36, -4.44, -12.587], [-10.94, -6.418, -11.182], [-2.179, -2.413, -11.064], [-6.534, -1.53, -11.0], [-6.493, -6.706, -10.934], [-8.831, -2.256, -9.416], [-4.414, -2.19, -9.28], [-4.296, -6.76, -9.3], [-8.883, -6.722, -9.267], [-8.918, -4.475, -7.852], [-4.482, -4.496, -7.856], [-4.475, 0.004, -7.799], [-0.01, -0.056, -7.852], [-2.234, -4.468, -6.376], [-6.702, -4.468, -6.376], [-6.702, 0.0, -6.376], [-2.234, 0.0, -6.376], [-11.169, -6.702, -4.653], [-6.702, -6.702, -4.653], [-6.702, -2.234, -4.653], [-2.234, -2.234, -4.653], [-8.936, -6.702, -2.929], [-4.468, -6.702, -2.929], [-4.468, -2.234, -2.929], [-8.936, -2.234, -2.929], [-8.936, -4.468, -1.464], [-4.468, -4.468, -1.464], [-4.468, 0.0, -1.464], [0.0, 0.0, -1.464], [-2.234, -4.468, 0.0], [-6.702, -4.468, 0.0], [-6.702, 0.0, 0.0], [-2.234, 0.0, 0.0], [-11.169, -6.702, 1.724], [-6.702, -6.702, 1.724], [-6.702, -2.234, 1.724], [-2.234, -2.234, 1.724], [-8.936, -6.702, 3.447], [-4.468, -6.702, 3.447], [-4.468, -2.234, 3.447], [-8.936, -2.234, 3.447], [-8.936, -4.468, 4.912], [-4.468, -4.468, 4.912], [-4.468, 0.0, 4.912], [0.0, 0.0, 4.912], [-2.234, -4.468, 6.376], [-6.702, -4.468, 6.376], [-6.702, 0.0, 6.376], [-2.234, 0.0, 6.376], [-10.833, -6.691, 8.052], [-6.571, -6.686, 8.089], [-6.699, -2.252, 8.159], [-2.471, -2.246, 8.101], [-4.213, -6.8, 9.604], [-9.091, -2.098, 9.676], [-4.566, -2.795, 9.941], [-8.725, -6.488, 9.927], [-13.051, -8.928, 11.105], [-9.289, -4.221, 11.136], [-4.714, -5.237, 11.622], [-6.224, -0.305, 12.247], [-8.565, -7.509, 12.415], [-4.97, -2.771, 12.718], [-5.82, -7.718, 12.845], [-2.315, -4.07, 12.985], [-7.519, -3.733, 13.177], [-3.557, -1.276, 14.287], [-9.444, -6.322, 14.358], [-4.878, -5.513, 14.462], [-7.185, -1.223, 14.644], [-11.733, -7.267, 15.146], [-9.395, -3.627, 15.229], [-7.146, -8.006, 15.199], [-5.036, -2.963, 15.322], [-0.597, -0.897, 15.736], [-7.191, -5.334, 15.849], [-9.538, -8.875, 15.988], [-2.763, -4.565, 16.087], [-4.985, -7.057, 16.641], [-7.261, -2.558, 16.769], [-2.764, -1.862, 16.897], [-9.458, -6.266, 16.921], [-11.705, -8.787, 17.429], [-4.988, -4.331, 17.536], [-7.238, -8.098, 17.727], [-9.481, -3.64, 17.766], [-4.985, -1.526, 18.24], [-11.715, -6.042, 18.255], [-7.208, -5.305, 18.526], [-0.533, -0.823, 18.416], [-9.444, -7.704, 19.107], [-2.773, -3.253, 19.108], [-7.197, -2.562, 19.342], [-4.991, -7.005, 19.306], [-2.74, -0.56, 19.902], [-9.445, -5.03, 19.943], [-4.994, -4.316, 20.129], [-11.704, -8.769, 20.062], [-7.213, -6.74, 20.743], [-9.448, -2.283, 20.684], [-4.985, -1.523, 20.902], [-11.685, -6.003, 20.92], [-7.198, -3.96, 21.578], [-4.974, -8.422, 21.481], [-9.468, -7.716, 21.692], [-2.733, -3.252, 21.718], [-4.981, -5.726, 22.301], [-7.21, -1.226, 22.262], [-2.735, -0.565, 22.486], [-9.43, -5.025, 22.539], [-4.951, -2.978, 23.156], [-11.676, -7.445, 23.153], [-7.197, -6.71, 23.466], [-9.427, -2.209, 23.323], [-4.927, -0.131, 23.891], [-2.708, -4.642, 23.943]]}}, {"contact_face": "(100)", "contact_strains_percent": [3.6, 2.2], "area_angstrom2": 39.9, "formula": "Cd8Ge17Te18Ti10Zn8", "electron_barrier_eV": 0.5, "hole_barrier_eV": 0.97, "interface_energy_J_per_m2": 0.88, "rough_electron_barriers_at_the_semiconductors_upper_and_lower_faces_from_the_field_in_its_middle_eV": [0.57, 0.44], "k_mesh": [4, 4, 1], "largest_force_eV_per_angstrom": 0.078, "relaxation_settled": true, "thickest_mixed_layer_angstrom": 0.0, "contact_atoms": 27, "contact_atoms_over_3.6_angstrom_from_the_semiconductors": 20, "structure_from_the_learned_potential": {"lattice_angstrom": [[4.468, 4.468, 0.0], [-4.468, 4.468, 0.0], [-2.41, 0.761, 39.376]], "species": ["Ti", "Ge", "Ge", "Ge", "Ge", "Ti", "Ti", "Te", "Te", "Cd", "Cd", "Te", "Te", "Zn", "Zn", "Te", "Te", "Cd", "Cd", "Te", "Te", "Zn", "Zn", "Te", "Te", "Cd", "Cd", "Te", "Te", "Zn", "Zn", "Te", "Te", "Cd", "Cd", "Te", "Te", "Zn", "Zn", "Te", "Te", "Ge", "Ti", "Ge", "Ti", "Ge", "Ge", "Ti", "Ge", "Ge", "Ge", "Ti", "Ge", "Ge", "Ti", "Ge", "Ge", "Ti", "Ge", "Ge", "Ti"], "cartesian_positions_angstrom": [[-0.004, 4.479, -16.463], [2.858, 4.402, -16.275], [-2.865, 4.554, -16.269], [-0.515, 6.675, -15.143], [0.499, 2.28, -15.141], [-2.241, 2.241, -15.133], [-4.479, 4.476, -14.037], [2.053, 4.633, -12.788], [-2.079, 4.312, -12.784], [-2.23, 6.711, -11.158], [2.238, 6.705, -10.857], [0.082, 2.23, -9.302], [-0.078, 6.706, -9.303], [0.002, -0.001, -7.826], [0.001, 4.468, -7.83], [2.234, 4.468, -6.376], [-2.234, 4.468, -6.376], [2.234, 2.234, -4.653], [2.234, 6.702, -4.653], [0.0, 6.702, -2.929], [0.0, 2.234, -2.929], [0.0, 0.0, -1.464], [0.0, 4.468, -1.464], [2.234, 4.468, 0.0], [-2.234, 4.468, 0.0], [2.234, 2.234, 1.724], [2.234, 6.702, 1.724], [0.0, 6.702, 3.447], [0.0, 2.234, 3.447], [0.0, 0.0, 4.912], [0.0, 4.468, 4.912], [2.234, 4.468, 6.376], [-2.234, 4.468, 6.376], [2.219, 2.232, 8.1], [2.26, 6.704, 8.085], [0.013, 6.709, 9.796], [-0.008, 2.202, 9.852], [-0.007, 4.485, 11.24], [-0.013, 8.889, 11.33], [-2.199, 4.514, 12.728], [2.18, 4.32, 12.819], [-0.71, 2.447, 14.302], [1.889, 2.144, 14.502], [-0.622, 5.182, 15.495], [2.12, 5.238, 15.549], [0.292, 0.455, 15.634], [1.546, 7.438, 16.725], [-0.138, 3.011, 16.851], [2.686, 3.033, 16.838], [0.541, 5.311, 17.985], [3.569, 5.221, 18.021], [-2.415, 5.218, 17.936], [1.248, 3.021, 19.254], [-1.635, 3.018, 19.273], [-0.202, 7.474, 19.251], [0.637, 0.739, 20.524], [-0.991, 5.277, 20.521], [2.059, 5.243, 20.504], [1.282, 7.395, 21.802], [2.821, 3.089, 21.804], [-0.184, 3.004, 21.755]]}, "structure_relaxed_in_r2scan": {"lattice_angstrom": [[4.468, 4.468, 0.0], [-4.468, 4.468, 0.0], [-2.415, 0.756, 39.324]], "species": ["Ti", "Ge", "Ge", "Ge", "Ge", "Ti", "Ti", "Te", "Te", "Cd", "Cd", "Te", "Te", "Zn", "Zn", "Te", "Te", "Cd", "Cd", "Te", "Te", "Zn", "Zn", "Te", "Te", "Cd", "Cd", "Te", "Te", "Zn", "Zn", "Te", "Te", "Cd", "Cd", "Te", "Te", "Zn", "Zn", "Te", "Te", "Ge", "Ti", "Ge", "Ti", "Ge", "Ge", "Ti", "Ge", "Ge", "Ge", "Ti", "Ge", "Ge", "Ti", "Ge", "Ge", "Ti", "Ge", "Ge", "Ti"], "cartesian_positions_angstrom": [[0.0, 4.476, -16.475], [2.9, 4.485, -16.301], [-2.893, 4.486, -16.292], [-0.486, 6.678, -15.196], [0.465, 2.274, -15.192], [-2.244, 2.249, -15.116], [-4.475, 4.474, -14.054], [2.053, 4.588, -12.79], [-2.075, 4.35, -12.781], [-2.231, 6.708, -11.124], [2.233, 6.7, -10.9], [0.055, 2.231, -9.293], [-0.054, 6.702, -9.29], [0.0, -0.0, -7.831], [-0.0, 4.466, -7.835], [2.234, 4.468, -6.376], [-2.234, 4.468, -6.376], [2.234, 2.234, -4.653], [2.234, 6.702, -4.653], [0.0, 6.702, -2.929], [0.0, 2.234, -2.929], [0.0, 0.0, -1.464], [0.0, 4.468, -1.464], [2.234, 4.468, 0.0], [-2.234, 4.468, 0.0], [2.234, 2.234, 1.724], [2.234, 6.702, 1.724], [0.0, 6.702, 3.447], [0.0, 2.234, 3.447], [0.0, 0.0, 4.912], [0.0, 4.468, 4.912], [2.234, 4.468, 6.376], [-2.234, 4.468, 6.376], [2.21, 2.229, 8.113], [2.251, 6.705, 8.094], [0.007, 6.702, 9.804], [-0.019, 2.202, 9.857], [-0.024, 4.476, 11.256], [-0.043, 8.89, 11.331], [-2.23, 4.534, 12.725], [2.172, 4.331, 12.822], [-0.604, 2.471, 14.293], [1.95, 2.109, 14.495], [-0.604, 5.177, 15.566], [2.121, 5.254, 15.488], [0.337, 0.521, 15.702], [1.506, 7.423, 16.742], [-0.118, 3.002, 16.857], [2.71, 3.053, 16.816], [0.548, 5.268, 18.023], [3.535, 5.243, 18.022], [-2.41, 5.231, 17.941], [1.307, 3.001, 19.269], [-1.705, 3.031, 19.27], [-0.201, 7.471, 19.188], [0.568, 0.773, 20.489], [-0.952, 5.248, 20.486], [2.065, 5.244, 20.513], [1.258, 7.413, 21.724], [2.837, 3.074, 21.729], [-0.183, 3.003, 21.804]]}}], "notes_on_the_results": {"notes": ["in cells 1, 2 and 3 the two interfaces together are rich in the semiconductor's anions, as the search could choose among a face's endings and add atoms; a real contact with fewer to draw on could have another barrier", "the search could add or remove atoms at the chemical potentials given, as if from a reservoir, and the interface energy includes what that gained; had the two crystals been their only source, with pure elements left over or the alloy's proportions shifted, the same cells would give 1.41 J/m², or less if those elements reacted in turn", "along (001) this ordered alloy is a stack of pure planes, and the search tried only three of each face's four endings, so which parent compound's layer meets the contact, and a surplus of up to a plane, may come from that limit or from only a slight preference"]}, "run_times": ["structure search with the learned potential PET-MAD, 3 runs (61 to 140 atoms): 368 to 939 s each on 16 vCPUs (AMD EPYC, Intel Xeon).", "r²SCAN relaxation in our DFT code, 3 runs (61 to 140 atoms): 82 to 278 s each on 16 vCPUs (AMD EPYC).", "r²SCAN single point in our DFT code (140 atoms): 626 s on 60 vCPUs (AMD EPYC).", "r²SCAN single point in our DFT code (136 atoms): 211 s on 60 vCPUs (AMD EPYC).", "r²SCAN single point in our DFT code (61 atoms): 52 s on 16 vCPUs (AMD EPYC)."]}